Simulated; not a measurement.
{"formula": "SnGeO4", "space_group": "Cmmm", "property": "electric field gradients and quadrupole couplings", "method": {"name": "r²SCAN", "program": "dft", "known_error": "In our tests on 74 crystals, 83 quadrupole couplings of various elements lay typically 10% from the measured ones, and within 25% four times in five, though small ones can be far off."}, "notes": ["The gradients are for atoms at rest. Vzz is the tensor's principal value of largest size. A coupling is the size of eQVzz/h, for the isotope's tabulated quadrupole moment Q (Stone, IAEA, INDC(NDS)-0833, 2021). A site's number counts its element's sites in the structure's order.", "Spin–orbit coupling is left out, which can move the gradients at and beside Sn. In our tests it moved some heavy elements' by next to nothing, and Bi's in Bi₂Se₃ by over half.", "The remaining notes are on the crystal's structure and ground state.", "The gap of an oxide of Zn, Cd, In or tetravalent Sn in r²SCAN is often half the real one."], "values": {"sites": {"Sn": {"Vzz_1e21_V_per_m2": -2.9, "asymmetry": 0.5}, "Ge": {"Vzz_1e21_V_per_m2": 4.19, "asymmetry": 0.16, "isotope": "73Ge", "quadrupole_coupling_size_MHz": 19.9, "highest_NQR_line_MHz": 3.31}, "O1": {"Vzz_1e21_V_per_m2": -11.1, "asymmetry": 0.59, "Vzz_axis": "along b", "isotope": "17O", "quadrupole_coupling_size_MHz": 6.84, "highest_NQR_line_MHz": 1.94}, "O2": {"Vzz_1e21_V_per_m2": -12.7, "asymmetry": 0.22, "Vzz_axis": "along a", "isotope": "17O", "quadrupole_coupling_size_MHz": 7.87, "highest_NQR_line_MHz": 2.34}}}, "structure": {"cell": {"a": 6.428, "b": 6.544, "c": 3.043}, "sites": [["Sn", "2a", 0, 0, 0], ["Ge", "2c", 0.5, 0, 0.5], ["O", "4h", 0.2084, 0, 0.5], ["O", "4i", 0, 0.3166, 0]], "relaxed_in": "r²SCAN", "starting_structure": "a calculated one from the Open Quantum Materials Database"}, "ground_state": {"method": "r²SCAN", "program": "dft", "energy_above_hull_meV_per_atom": 51, "magnetic_order": "none"}, "notes_on_the_results": {"notes": ["By Löwdin's projections, O1's p orbital along the axis of Vzz holds 1.88 electrons, and the two across it 1.60 each on average; O2's p orbital along the axis of Vzz holds 1.89 electrons, and the two across it 1.58 each on average. These counts move charge from anions to cations, so they compare only between sites with like neighbours, and to about 0.03 electron. In our tests such counts followed large changes of a gradient, but not always those of about 10%.", "The remaining notes are on the crystal's structure and ground state.", "The crystal's relaxation began in space group P2/m with 6 atoms in the primitive cell, and ended within 0.03 Å of the higher symmetry of space group Cmmm."]}, "run_times": {"this_property": ["r²SCAN single point with electric field gradients (6 atoms, 560 k-points): 5 s on 4 vCPUs (AMD EPYC).", "r²SCAN single point (6 atoms, 560 k-points): 6 s on 4 vCPUs (AMD EPYC).", "Together these used 44 vCPU-seconds."]}}